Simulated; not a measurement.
{"formula": "AgBiSeS", "space_group": "P6_3mc", "property": "refractive index and optical absorption", "method": {"name": "r²SCAN+rVV10 by independent particles, moved to HSE06's gap, without excitons, local fields, phonons or spin–orbit coupling", "program": "dft", "known_error": "In our tests on 54 crystals with direct gaps over 1.2 eV, it missed the refractive index measured below the gap by 3% on average, while Abbe numbers were about a quarter too high, and absorption near the edge was often only half the measured."}, "notes": ["If p, d or f levels of Bi form a band edge, spin–orbit coupling mixes them, which can shrink the spread between polarisations.", "The onsets share the error of HSE06's gap. In our tests on 56 compounds of Tl, Pb or Bi, HSE06 without spin–orbit coupling missed the measured gap by 0.5 eV on average, and was usually too wide.", "The remaining notes are on the crystal's structure and ground state.", "r²SCAN+rVV10 puts Cu's and Ag's filled d levels too high, so such a compound's gap is typically 0.6 to 1.1 eV too narrow, and can close.", "With spin–orbit coupling a gap in r²SCAN+rVV10 is usually too narrow, so it needn't be nearer the real one than the gap without."], "caution": "Some of these results are doubtful; see the notes after them.", "structure": {"cell": {"a": 4.143, "c": 13.876}, "sites": [["Ag", "2a", 0, 0, 0], ["Bi", "2b", "1/3", "2/3", 0.2227], ["Se", "2b", "1/3", "2/3", 0.5909], ["S", "2a", 0, 0, 0.3233]], "relaxed_in": "r²SCAN+rVV10", "starting_structure": "a calculated one from the Alexandria database"}, "values": {"refractive_index_at_long_wavelengths": 3.52, "electronic_permittivity": 12.4, "refractive_index_at_589_nm": 4.72, "refractive_index_at_589_nm_by_polarisation": {"across c": 4.97, "along c": 4.19}, "birefringence_at_long_wavelengths": 0.36, "birefringence_at_589_nm": 0.78, "abbe_number": null, "onset_of_direct_absorption_at_1_per_μm_eV": 1.6, "onset_above_band_gap_eV": 0.24, "onset_of_direct_absorption_at_10_per_μm_eV": 1.91, "direct_absorption_at_589_nm_per_μm": 21, "efficiency_of_an_ideal_solar_cell_0.5_μm_thick_by_direct_absorption_percent": 24.6}, "ground_state": {"method": "r²SCAN+rVV10", "program": "dft", "energy_above_hull_meV_per_atom": 24, "magnetic_order": "none"}, "notes_on_the_results": {"notes": ["Every transition is moved up by 0.38 eV, which makes the least direct gap 1.59 eV, as in HSE06. The band gap in HSE06 is 1.37 eV, and without phonons nothing is absorbed between the two.", "The transition across r²SCAN+rVV10's least direct gap, at Γ, is allowed: its Kane energy 2|p|²/m is 6.64 eV, as a mean over polarisations (10 across c and 0.00 along c). That is summed over the 2 transitions within about 0.03 eV of the lowest.", "Some polarisation reaches 1 per μm at 1.60 eV, and at 1.79 eV all of them do, a spread of 0.20 eV. By axis, it is first reached at 1.60 eV across c and 1.79 eV along c.", "Up to 9 eV, the mean ε₂, smoothed, has peaks of 19 at 3.1 eV, 5.2 at 6.6 eV and 3.8 at 8.3 eV.", "Light of 589 nm lies above the direct gap, so the index there is the real part of a complex one, which we haven't tested and which can change fast with the wavelength. The mean index doesn't rise from 656 nm to 486, where it is 4.51 and 4.37, so it has no Abbe number.", "Sunlight (AM1.5G) offers 34.1 mA/cm² above the band gap of 1.37 eV, of which a film 500 nm thick on a mirror, with no reflection at its front, absorbs 25.2 by direct transitions. With only the radiative loss of a perfect absorber with that gap, a film's efficiency would be 24.6%.", "Spin–orbit coupling, which is left out, narrows the least direct gap by 0.58 eV, and may move the onsets by as much. A solar cell's efficiency could be far from this one."]}, "run_times": {"this_property": ["HSE06 single point with band energies (8 atoms, 98 k-points, bands at 4 k-points): 41 s on 16 vCPUs (AMD EPYC).", "r²SCAN+rVV10 single point with independent-particle optics, 2 runs (8 atoms, 98 k-points): 22 s (1 k-point for the optics, 13 empty bands) and 4.2 min (38 empty bands) on 4 vCPUs (AMD EPYC).", "Together these used 29 vCPU-minutes."]}}